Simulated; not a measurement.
{"formula": "CdMn7O12", "space_group": "Im-3", "property": "shifts of the vibrations at Γ with pressure", "method": {"name": "harmonic modes at Γ, from force constants by displacements in r²SCAN+U, in cells with 2% less and more volume, with the shape and atoms relaxed, in the same magnetic order", "program": "The DFT code, with our own scripts for the modes and their slopes", "known_error": "In our only test on a metal, Sb, the slope was nearly twice the measured one, while in 14 insulators without moments, half of 62 measured slopes, all under 10 cm⁻¹ per GPa, were met within 0.4."}, "notes": ["A Grüneisen parameter is −d ln ν/d ln V, and a slope is that times the frequency over the bulk modulus, both at zero pressure and 0 K.", "In our tests, two codes' Grüneisen parameters differed by up to 0.15 for lines above 170 cm⁻¹, and mostly by up to 0.4 for those from 90 to 150, and none under 90 was compared. For a line near 90 cm⁻¹ that pressure softens fast, they were −5.9 and −4.4.", "In our tests on 20 non-magnetic metals in r²SCAN, 1.5 times the k-points along each axis changed the highest line's Grüneisen parameter by 3% or less in 18, and by 10 and 14% in the other two.", "The k-points can move a metal's low modes far: in our tests a denser mesh raised one by half in one metal, and made a large imaginary one real in another.", "The remaining notes are on the crystal's structure and ground state.", "r²SCAN+U can choose the wrong magnetic order, or give one to a crystal that really has none."], "caution": "Some of these results are doubtful; see the notes after them.", "values": {"highest_mode_slope_cm-1_per_GPa": 4.6, "highest_mode_gruneisen_parameter": 1.58, "least_gruneisen_parameter_of_modes_from_50_cm-1": 0.1, "modes": [{"frequency_cm-1": 71, "symmetry": "Tu", "allowed_in": "infrared", "gruneisen_parameter": 6.8, "slope_cm-1_per_GPa": 2.4, "kinetic_energy_and_motion": "Cd 79%"}, {"frequency_cm-1": 98, "symmetry": "Tu", "allowed_in": "infrared", "gruneisen_parameter": 0.1, "slope_cm-1_per_GPa": 0.1, "kinetic_energy_and_motion": "Mn 83%, O 16%"}, {"frequency_cm-1": 141, "symmetry": "Tg", "allowed_in": "Raman", "gruneisen_parameter": 1.8, "slope_cm-1_per_GPa": 1.3, "kinetic_energy_and_motion": "O 100%"}, {"frequency_cm-1": 172, "symmetry": "Tu", "allowed_in": "infrared", "gruneisen_parameter": 0.65, "slope_cm-1_per_GPa": 0.6, "kinetic_energy_and_motion": "Mn 63%, O 35%"}, {"frequency_cm-1": 213, "symmetry": "Au", "allowed_in": "neither Raman nor infrared", "gruneisen_parameter": 0.29, "slope_cm-1_per_GPa": 0.3, "kinetic_energy_and_motion": "Mn 85%"}, {"frequency_cm-1": 227, "symmetry": "Eu", "allowed_in": "neither Raman nor infrared", "gruneisen_parameter": 0.61, "slope_cm-1_per_GPa": 0.7, "kinetic_energy_and_motion": "Mn 89%"}, {"frequency_cm-1": 236, "symmetry": "Tu", "allowed_in": "infrared", "gruneisen_parameter": 0.74, "slope_cm-1_per_GPa": 0.9, "kinetic_energy_and_motion": "Mn 70%, O 29%"}, {"frequency_cm-1": 283, "symmetry": "Eg", "allowed_in": "Raman", "gruneisen_parameter": 0.36, "slope_cm-1_per_GPa": 0.5, "kinetic_energy_and_motion": "O 100%"}, {"frequency_cm-1": 291, "symmetry": "Tu", "allowed_in": "infrared", "gruneisen_parameter": 1.21, "slope_cm-1_per_GPa": 1.7, "kinetic_energy_and_motion": "Mn 53%, O 47%"}, {"frequency_cm-1": 314, "symmetry": "Tu", "allowed_in": "infrared", "gruneisen_parameter": 0.91, "slope_cm-1_per_GPa": 1.4, "kinetic_energy_and_motion": "Mn 53%, O 47%"}, {"frequency_cm-1": 317, "symmetry": "Tg", "allowed_in": "Raman", "gruneisen_parameter": 3.21, "slope_cm-1_per_GPa": 5.0, "kinetic_energy_and_motion": "O 100%; stretches Mn–O"}, {"frequency_cm-1": 350, "symmetry": "Tg", "allowed_in": "Raman", "gruneisen_parameter": 3.12, "slope_cm-1_per_GPa": 5.4, "kinetic_energy_and_motion": "O 100%; stretches Mn–O"}, {"frequency_cm-1": 405, "symmetry": "Tu", "allowed_in": "infrared", "gruneisen_parameter": 1.37, "slope_cm-1_per_GPa": 2.7, "kinetic_energy_and_motion": "Mn 84%, O 16%"}, {"frequency_cm-1": 416, "symmetry": "Tu", "allowed_in": "infrared", "gruneisen_parameter": 1.24, "slope_cm-1_per_GPa": 2.5, "kinetic_energy_and_motion": "Mn 70%, O 29%"}, {"frequency_cm-1": 425, "symmetry": "Ag", "allowed_in": "Raman", "gruneisen_parameter": 0.78, "slope_cm-1_per_GPa": 1.6, "kinetic_energy_and_motion": "O 100%"}, {"frequency_cm-1": 493, "symmetry": "Tg", "allowed_in": "Raman", "gruneisen_parameter": 1.41, "slope_cm-1_per_GPa": 3.4, "kinetic_energy_and_motion": "O 100%; stretches Mn–O"}, {"frequency_cm-1": 508, "symmetry": "Ag", "allowed_in": "Raman", "gruneisen_parameter": 1.15, "slope_cm-1_per_GPa": 2.9, "kinetic_energy_and_motion": "O 100%; stretches Mn–O"}, {"frequency_cm-1": 508, "symmetry": "Tu", "allowed_in": "infrared", "gruneisen_parameter": 1.83, "slope_cm-1_per_GPa": 4.6, "kinetic_energy_and_motion": "O 80%, Mn 20%; stretches Mn–O"}, {"frequency_cm-1": 516, "symmetry": "Au", "allowed_in": "neither Raman nor infrared", "gruneisen_parameter": 2.45, "slope_cm-1_per_GPa": 6.2, "kinetic_energy_and_motion": "O 85%; stretches Mn–O"}, {"frequency_cm-1": 543, "symmetry": "Eu", "allowed_in": "neither Raman nor infrared", "gruneisen_parameter": 2.29, "slope_cm-1_per_GPa": 6.1, "kinetic_energy_and_motion": "O 89%; stretches Mn–O"}, {"frequency_cm-1": 550, "symmetry": "Tu", "allowed_in": "infrared", "gruneisen_parameter": 1.34, "slope_cm-1_per_GPa": 3.6, "kinetic_energy_and_motion": "O 78%, Mn 22%; stretches Mn–O"}, {"frequency_cm-1": 579, "symmetry": "Eg", "allowed_in": "Raman", "gruneisen_parameter": 1.13, "slope_cm-1_per_GPa": 3.2, "kinetic_energy_and_motion": "O 100%; stretches Mn–O"}, {"frequency_cm-1": 593, "symmetry": "Tu", "allowed_in": "infrared", "gruneisen_parameter": 1.58, "slope_cm-1_per_GPa": 4.6, "kinetic_energy_and_motion": "O 89%; stretches Mn–O"}], "bulk_modulus_GPa": 203}, "structure": {"cell": {"a": 7.386}, "sites": [["Cd", "2a", 0, 0, 0], ["Mn", "6b", 0, 0.5, 0.5], ["Mn", "8c", 0.25, 0.25, 0.25], ["O", "24g", 0, 0.1786, 0.3097]], "relaxed_in": "r²SCAN+U (U = 1.7 eV on Mn)", "starting_structure": "a calculated one from the Materials Project"}, "ground_state": {"method": "r²SCAN+U", "program": "dft", "energy_above_hull_meV_per_atom": 30, "magnetic_order": "ferromagnetic", "kind_of_order_is_decided_in_this_method": false}, "notes_on_the_results": {"notes": ["If it's really a metal, free electrons largely hide the infrared lines.", "In at least one of the cells the forces are far from proportional to the displacements, so these figures are rough.", "A separate calculation of its harmonic spectrum, by frozen waves, found no imaginary mode at its own wavevectors.", "The remaining notes are on the crystal's structure and ground state.", "The Mn ions lie on a symmetry axis and, by a rough count from the net moment, may have their d level partly filled, and no run started from a Jahn–Teller distortion that alternates from ion to ion. So r²SCAN+U could have missed a gap that needs such a distortion, or an order of the orbitals or charges.", "The ground state's Fermi level lies about 1.0 eV above a gap of about 0.4 eV, with 3 electrons between them for every 20 atoms.", "The crystal comes out as a metal with its U, which suits insulators: a U favours moments, and an order of charges or orbitals that would open a gap can be missed."]}, "run_times": {"this_property": ["r²SCAN+U relaxation in a fixed cell, 3 runs (20 atoms, 8×8×8 k-mesh, spin-polarised): from 24 s (3 steps) to 37 s (4 steps) on 16 vCPUs (AMD EPYC), summing to 92 s.", "r²SCAN+U finite-difference Γ-point phonons with their ground state, 3 runs (20 atoms, 8×8×8 k-mesh, spin-polarised): 16 to 32 min each on 16 vCPUs (Intel Xeon), summing to 68 min.", "Together these used 19 vCPU-hours."]}}